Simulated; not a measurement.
{"formula": "Ca2YCu2Al7", "space_group": "R-3m", "property": "Bader charges", "method": {"name": "r²SCAN, with Bader's analysis of the density", "program": "our DFT code", "known_error": "In our tests on over 100 crystals, our DFT code's and VASP's mean charges of an element differed by 0.01 e in the median, and by about 0.3 e at most, in perchlorates, where our DFT code's match a calculation with all the electrons."}, "notes": ["Sites are numbered by element in the order of the structure's list, and are given only where an element's atoms differ by 0.05 e or more.", "A Bader charge is not an oxidation state: in a salt it's usually smaller, and in an alloy it also counts how the atoms share the space.", "Our own script averages the atoms' charges, and gives any maximum of the density on a bond between two like atoms of a non-metal or metalloid to those atoms.", "Electrons between the atoms, as in an electride, count as an atom's unless the density has a maximum there."], "structure": {"cell": {"a": 5.507, "c": 25.685}, "sites": [["Ca", "6c", 0, 0, 0.1426], ["Y", "3a", 0, 0, 0], ["Cu", "6c", 0, 0, 0.335], ["Al", "3b", 0, 0, 0.5], ["Al", "18h", 0.1649, 0.8351, 0.2568]], "relaxed_in": "r²SCAN", "starting_structure": "a calculated one from the Open Quantum Materials Database"}, "values": {"mean_charges_e": {"Ca": 1.25, "Y": 1.64, "Cu": -1.94, "Al": -0.04}, "charges_of_unlike_sites_e": {"Al1": -0.46, "Al2": 0.03}, "mean_basin_volumes_Å3": {"Ca": 14.2, "Y": 16.9, "Cu": 22.5, "Al": 19.2}}, "ground_state": {"method": "r²SCAN", "program": "our DFT code", "energy_above_hull_meV_per_atom": 17, "magnetic_order": "none"}, "run_times": {"this_property": ["Our DFT code, r²SCAN single point with Bader charges (12 atoms, 500 k-points): 32 s on 4 vCPUs (AMD EPYC)."]}}